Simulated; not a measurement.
{"formula": "La4InAl3", "space_group": "R-3m", "property": "optical response and colour of a metal", "method": {"name": "r²SCAN", "program": "dft", "known_error": "In our tests on 21 metals, its reflectance near 633 nm missed the measured one by 4 percentage points in the median, but by 19 to 28 in copper, TiN and AuAl₂, and in an earlier test by 38 in VN."}, "notes": ["The spectrum is that of independent particles, without local fields or spin–orbit coupling. The free electrons' damping isn't calculated, but taken as 0.1 eV. The transitions between bands are smeared by 0.1 eV, and their lifetimes, which would smooth peaks and dips, are left out.", "A reflectance is a flat surface's at normal incidence, and the colour is that of its mirror reflection in daylight. They and ε are means over polarisations. The film is free-standing and has that mean ε, and the sunlight is AM1.5G. The sphere is far smaller than the wavelength, and a value for a range is a mean over photon energy. The dip is the lowest clear local minimum from 390 to 750 nm, and its place is only rough.", "r²SCAN misplaces the f levels of La, so the transitions from or to them are unreliable.", "The lowest plasmon is taken as the first energy at which ε₁ rises through zero with an ε₂ under 2, or under 5 if that zero is sharp. The strongest peak of energy loss can lie far higher. Over 8 eV ε₁ often grazes zero, so the plasmon can be many eV wide, and another zero could have counted. Its energy hasn't been tested against measurement."], "structure": {"cell": {"a": 5.447, "c": 26.709}, "sites": [["La", "6c", 0, 0, 0.1276], ["La", "6c", 0, 0, 0.3777], ["In", "3a", 0, 0, 0], ["Al", "3b", 0, 0, 0.5], ["Al", "6c", 0, 0, 0.2514]], "relaxed_in": "r²SCAN", "starting_structure": "a calculated one from the Alexandria database"}, "values": {"unscreened_plasma_energy_of_free_electrons_eV": 3.1, "least_unscreened_plasma_energy_over_polarisations_eV": 2.99, "polarisation_of_plasmon_and_onset": "none, as they are those of the mean ε", "lowest_plasmon_eV": 11.84, "interband_onset_eV": null, "reflectance_percent": {"450 nm": 67, "550 nm": 59, "633 nm": 58, "650 nm": 60}, "permittivity_at_633_nm": {"ε1": -3.8, "ε2": 20}, "dip_in_reflectance": {"wavelength_nm": 600, "reflectance_percent": 55}, "interband_ε2": {"0.5 eV": 6.3, "0.75 eV": 24, "1 eV": 44, "1.25 eV": 55, "1.5 eV": 42, "2 eV": 20, "3 eV": 9.6, "5 eV": 5.0}, "plasmonic_quality_−ε1/ε2_at_633_nm": 0.19, "colour_CIELAB": {"L*": 81, "a*": -1, "b*": -7, "C*": 7}, "sunlight_absorbed_by_an_opaque_piece_percent": 38, "daylight_through_a_10_nm_film_percent": 18, "width_of_hyperbolic_range_eV": 0.0, "absorption_of_a_small_sphere_in_water_um2_per_um3": {"400 to 700 nm": 14, "700 to 1350 nm": 3.2}, "mean_interband_ε2_from_800_to_2500_nm": 37}, "ground_state": {"method": "r²SCAN", "program": "dft", "energy_above_hull_meV_per_atom": 76, "magnetic_order": "none"}, "notes_on_the_results": {"notes": ["The free electrons' plasma energy is 3.10 eV (3.2 across c and 3.0 along c). The mean ε₁ first rises through zero at 0.45 eV, but with an ε₂ of 15 that is too damped to count as a plasmon. The lowest zero that is sharp, or has little loss, is the plasmon at 11.84 eV.", "Up to 8 eV, the mean ε₂ of the transitions between bands has local peaks of 56 at 1.2 eV and 7.7 at 6.0 eV. It is already over 1 at 0.3 eV, the lowest energy that is looked at, so no onset is given. A clear window, in which it stays under 1 just above the plasmon, is looked for only where the plasmon lies under 5 eV.", "Between 0.5 and 5 eV, a small sphere of it in water absorbs with its most prominent peak at 4.30 eV, where its cross-section for each volume is 118 μm² per μm³ and ε is −3.1 + 3.8i. The sphere's plasmon needs ε₁ near −3.5 and a small ε₂."]}, "run_times": {"this_property": ["r²SCAN single point with independent-particle optics (8 atoms, 256 k-points, 146 bands, k·p interpolation between the k-points): 2.4 min on 4 vCPUs (AMD EPYC)."]}}